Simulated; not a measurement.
{"formula": "HfS3", "space_group": "P2_1/m", "property": "refractive index and optical absorption", "method": {"name": "r²SCAN+rVV10 by independent particles, moved to HSE06's gap, without excitons, local fields, phonons or spin–orbit coupling", "program": "dft", "known_error": "In our tests on 54 crystals with direct gaps over 1.2 eV, it missed the refractive index measured below the gap by 3% on average, while Abbe numbers were about a quarter too high, and absorption near the edge was often only half the measured."}, "notes": ["Local fields would lower the index and the absorption most for light polarised perpendicular to its layers. In our tests on four layered semiconductors, that index less the one within the layers was 0.2 to 0.6 too high, so a large birefringence may be half the real one, and a small one many times too small or of the wrong sign.", "The onsets share the error of HSE06's gap. In our tests on 150 semiconductors to which it gave 1 to 4 eV, HSE06 missed the measured gap by 0.3 eV on average, and was up to about 1 eV too narrow in ionic ones.", "The remaining notes are on the crystal's structure and ground state.", "The gap in r²SCAN+rVV10 is typically 20 to 30% too narrow, by our tests."], "caution": "Some of these results are doubtful; see the notes after them.", "values": {"refractive_index_at_long_wavelengths": 2.7, "electronic_permittivity": 7.27, "refractive_index_at_589_nm": 2.92, "refractive_index_at_589_nm_by_polarisation": {"perpendicular to the ab plane": 2.69, "along b": 3.02, "along a": 3.04}, "birefringence_at_long_wavelengths": 0.285, "birefringence_at_589_nm": 0.348, "abbe_number": null, "onset_of_direct_absorption_at_1_per_μm_eV": 2.38, "onset_above_band_gap_eV": 0.41, "onset_of_direct_absorption_at_10_per_μm_eV": 2.8, "direct_absorption_at_589_nm_per_μm": 0.03, "efficiency_of_an_ideal_solar_cell_0.5_μm_thick_by_direct_absorption_percent": 12.6}, "structure": {"cell": {"a": 5.104, "b": 3.596, "c": 8.987, "beta": 97.43}, "sites": [["Hf", "2e", 0.2149, 0.25, 0.3453], ["S", "2e", 0.0302, 0.25, 0.8277], ["S", "2e", 0.6233, 0.25, 0.8301], ["S", "2e", 0.7377, 0.25, 0.4466]], "relaxed_in": "r²SCAN+rVV10", "starting_structure": "a calculated one from the Materials Project"}, "ground_state": {"method": "r²SCAN+rVV10", "program": "dft", "energy_above_hull_meV_per_atom": 0, "magnetic_order": "none"}, "notes_on_the_results": {"notes": ["Every transition is moved up by 0.52 eV, which makes the least direct gap 2.02 eV, as in HSE06. The band gap in HSE06 is 1.97 eV, and without phonons nothing is absorbed between the two.", "The transition across r²SCAN+rVV10's least direct gap, at Γ, is forbidden or nearly so: its Kane energy 2|p|²/m is under 0.01 eV. The first transition at that point whose mean Kane energy is 1 eV or more lies 0.81 eV higher.", "Direct absorption that is under 1 per μm, but can still matter in a thick piece, begins at the least direct gap of 2.02 eV.", "Some polarisation reaches 1 per μm at 2.33 eV, and at 2.54 eV all of them do, a spread of 0.21 eV.", "Up to 9 eV, the mean ε₂, smoothed, has peaks of 2.3 at 2.9 eV, 14 at 5.5 eV and 8.5 at 7.7 eV.", "Light of 589 nm lies above the direct gap, so the index there is the real part of a complex one, which we haven't tested and which can change fast with the wavelength. The mean index rises by 0.2473 from 656 to 486 nm, for an Abbe number of 7.8, which doesn't count, since the crystal absorbs at or near those wavelengths.", "Sunlight (AM1.5G) offers 15.3 mA/cm² above the band gap of 1.97 eV, of which a film 500 nm thick on a mirror, with no reflection at its front, absorbs 8.3. With only the radiative loss of a perfect absorber with that gap, a film's efficiency would be 12.6%."]}, "run_times": {"this_property": ["HSE06 single point with band energies (8 atoms, 96 k-points, bands at 4 k-points): 1.8 min on 16 vCPUs (AMD EPYC).", "r²SCAN+rVV10 single point with independent-particle optics, 2 runs (8 atoms, 120 k-points): 9 s (1 k-point for the optics, 24 empty bands) and 2.7 min (42 empty bands) on 4 vCPUs (AMD EPYC).", "Together these used 41 vCPU-minutes."]}}